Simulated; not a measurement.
{"formula": "EuRh6Si4", "space_group": "P-6m2", "property": "electric field gradients and quadrupole couplings", "method": {"name": "r²SCAN", "program": "dft", "known_error": "In our tests on 74 crystals, none a known magnet or with a U, 83 quadrupole couplings lay typically 10% from the measured ones, but small ones can be far off, and in four salts with nearly degenerate d orbitals Fe's Mössbauer splittings were mostly 1.6 to 3 times too large."}, "notes": ["The gradients are for atoms at rest. Vzz is the tensor's principal value of largest size. A coupling is the size of eQVzz/h, for the isotope's tabulated quadrupole moment Q (Stone, IAEA, INDC(NDS)-0833, 2021). A site's number counts its element's sites in the structure's order.", "Spin–orbit coupling is left out, which can move the gradients at and beside Eu. In our tests it moved some heavy elements' by next to nothing, and Bi's in Bi₂Se₃ by over half.", "We haven't compared a gradient at Eu with measurement, so the known error doesn't cover it.", "The gradients are those of the magnetic state, whose order, uneven filling of the orbitals or slight distortion can give a site a gradient or an asymmetry that the structure's symmetry forbids. Where it makes a site's atoms differ, the largest is given. An NQR line leaves out the hyperfine field of that order, which would split it.", "The remaining notes are on the crystal's structure and ground state.", "r²SCAN puts Eu's filled 4f levels too high, which narrows the gap of a compound of divalent Eu or closes it, and its volume can be 5% too small. It also binds trivalent Eu too weakly, by about 0.6 eV for each Eu atom beyond its usual error, in our test against measurement.", "r²SCAN can choose the wrong magnetic order in a metal."], "caution": "Some of these results are doubtful; see the notes after them.", "values": {"sites": {"Eu": {"Vzz_1e21_V_per_m2": -6.53, "asymmetry": 0.0, "Vzz_axis": "along c", "isotope": "151Eu", "quadrupole_coupling_size_MHz": 142, "highest_NQR_line_MHz": 42.7}, "Rh1": {"Vzz_1e21_V_per_m2": 3.69, "asymmetry": 0.65}, "Rh2": {"Vzz_1e21_V_per_m2": -5.18, "asymmetry": 0.54}, "Si1": {"Vzz_1e21_V_per_m2": 0.82, "asymmetry": 0.0}, "Si2": {"Vzz_1e21_V_per_m2": 2.93, "asymmetry": 0.28}}}, "structure": {"cell": {"a": 7, "c": 3.775}, "sites": [["Eu", "1a", 0, 0, 0], ["Rh", "3j", 0.5331, 0.4669, 0], ["Rh", "3k", 0.2002, 0.7998, 0.5], ["Si", "1c", "1/3", "2/3", 0], ["Si", "3k", 0.7977, 0.2023, 0.5]], "relaxed_in": "r²SCAN", "starting_structure": "a guess, made by putting other elements into another crystal's structure, and relaxing or resizing it with learned potentials"}, "ground_state": {"method": "r²SCAN", "program": "dft", "energy_above_hull_meV_per_atom": 0, "magnetic_order": "ferromagnetic", "kind_of_order_is_decided_in_this_method": false}, "notes_on_the_results": {"notes": ["At Rh1, Rh2, Si1 and Si2, a coarser mesh of k-points may change the gradient by up to a quarter, or by 0.04 × 10²¹ V/m² where it is small.", "The remaining notes are on the crystal's structure and ground state.", "The magnetic order is undecided, since the lowest states are too close to rank with confidence."]}, "run_times": {"this_property": ["r²SCAN single point with electric field gradients (11 atoms, 1,377 k-points, spin-polarised): 69 s on 16 vCPUs (Intel Xeon).", "r²SCAN single point with electric field gradients (11 atoms, 637 k-points, spin-polarised): 2.3 min on 4 vCPUs (Intel Xeon).", "Together these used 28 vCPU-minutes."]}}